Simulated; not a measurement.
{"formula": "La2ScNi3Ge4", "space_group": "P-4m2", "property": "plasma frequency and Fermi velocity", "method": {"name": "r²SCAN", "program": "The DFT code and BoltzTraP2 26.3.1", "known_error": "In our tests on 28 metals, its plasma frequencies missed the measured ones by 13% in the median and were mostly too high, most of all in the magnets Fe and FeSn, at 1.7 and 2.6 times the measured."}, "notes": ["BoltzTraP2 interpolated the bands from 702 irreducible k-points. The sums over the Fermi surface are at 300 K, without spin–orbit coupling. The plasma frequency is Drude's, unscreened. All electrons are taken to have one mean free path λ, which isn't calculated. Correlations that make electrons heavier are left out."], "values": {"plasma_frequency_eV": 3.3, "rms_fermi_velocity_1e5_m_per_s": 3.93, "resistivity_times_mean_free_path_1e-16_ohm_m2": 18.7, "lowest_plasma_frequency_eV": 1.5, "highest_plasma_frequency_eV": 3.9, "resistivity_times_mean_free_path_along_best_axis_1e-16_ohm_m2": 13.6, "resistivity_times_mean_free_path_along_worst_axis_1e-16_ohm_m2": 73.4}, "structure": {"cell": {"a": 4.194, "c": 10.58}, "sites": [["La", "2g", 0, 0.5, 0.269], ["Sc", "1a", 0, 0, 0], ["Ni", "1b", 0.5, 0.5, 0], ["Ni", "2g", 0, 0.5, 0.6119], ["Ge", "1c", 0.5, 0.5, 0.5], ["Ge", "1d", 0, 0, 0.5], ["Ge", "2g", 0, 0.5, 0.8435]], "relaxed_in": "r²SCAN", "starting_structure": "a calculated one from the Alexandria database"}, "ground_state": {"method": "r²SCAN", "program": "dft", "energy_above_hull_meV_per_atom": 87, "magnetic_order": "none"}, "notes_on_the_results": {"notes": ["The plasma frequency is 3.90 eV in the ab plane and 1.50 along c, with a root mean square of 3.30. On their own k-mesh, these sums have 0.50 states per eV and atom at the Fermi level.", "The resistivity times λ is 13.6 × 10⁻¹⁶ Ω m² in the ab plane and 73.4 along c, with a harmonic mean of 18.7."]}, "run_times": {"this_property": ["r²SCAN single point with band energies (10 atoms, 256 k-points, bands at 50 k-points): 59 s on 4 vCPUs (Intel Xeon).", "r²SCAN single point with band energies, 6 runs (10 atoms, 256 k-points): from 10 s (bands at 126 k-points) to 84 s (bands at 320 k-points) on 16 vCPUs, summing to 3.2 min.", "BoltzTraP2, band interpolation and Boltzmann transport, 4 runs (10 atoms, 6 bands): from 3 s (126 irreducible k-points) to 6 s (702 irreducible k-points) on 4 vCPUs (Intel Xeon), summing to 16 s.", "Together these used 57 vCPU-minutes."]}}